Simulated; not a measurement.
{"formula": "C16H8Cl2Cu2N4O2", "space_group": "P-1", "property": "Seebeck coefficient against doping and temperature", "of": {"carriers": "electrons"}, "method": {"name": "Boltzmann equation at a constant relaxation time, on HSE06's bands with spin–orbit coupling, as our own script fitted them to its levels and r²SCAN's", "program": "The DFT code and BoltzTraP2 26.3.1", "known_error": "In our tests on 16 doped crystals with gaps under 1 eV in r²SCAN, it missed 66 measured coefficients by 20 μV/K in the median, and nine in ten by under 70. Our checks add no k-points between the lines that a note describes, so a value can occasionally be off by several times what they show, above all where many bands cross near an edge, as in a supercell."}, "notes": ["Each mass is that of one parabolic band with as many electrons and the same conductivity or Seebeck coefficient. Those are of the electrons alone, and count the undoped crystal's own among them.", "The values without an axis are for grains of all orientations side by side. In so low a symmetry the axes are the conductivity's principal ones, which are found anew at each doping and temperature.", "While one sign of carrier conducts, the coefficient depends on how the relaxation time changes with energy, and not on its length. The second set of values has scattering in proportion to the density of states, which in doped crystals missed measurements by more, nearly always falling short, and sometimes had the wrong sign.", "The highest power factor is sought among the dopings of 10¹⁷ to 10²¹ per cm³ that give the coefficient the carriers' own sign, and leave the Fermi level within 0.5 eV of the gap.", "Doping only moves the Fermi level in the static crystal's bands, which is crude at 10²¹ per cm³. Phonon drag and polarons are left out, and whether the crystal can be so doped or so heated isn't calculated.", "The remaining notes are on the crystal's structure and ground state.", "r²SCAN binds monovalent Cu in halides too weakly against divalent Cu and the metal, by 0.3 to 0.5 eV for each Cu atom in our tests against measurement. So it makes the real CuCl, CuBr and CuI unstable, and halides with less Cu too stable.", "r²SCAN+rVV10 puts Cu's and Ag's filled d levels too high, so such a compound's gap is typically 0.6 to 1.1 eV too narrow, and can close."], "caution": "Some of these results are doubtful; see the notes after them.", "structure": {"cell": {"a": 3.638, "b": 9.026, "c": 10.893, "alpha": 77.35, "beta": 90.7, "gamma": 87.39}, "sites": [["Cu", "2i", 0.1448, 0.0665, 0.3527], ["C", "2i", 0.0159, 0.4991, 0.2262], ["C", "2i", 0.0565, 0.3025, 0.6566], ["C", "2i", 0.1021, 0.45, 0.6669], ["C", "2i", 0.1145, 0.7946, 0.2459], ["C", "2i", 0.178, 0.5959, 0.1301], ["C", "2i", 0.3443, 0.984, 0.1179], ["C", "2i", 0.3757, 0.8614, 0.0589], ["C", "2i", 0.4586, 0.1372, 0.0603], ["O", "2i", 0.4056, 0.2485, 0.108], ["N", "2i", 0.1894, 0.9435, 0.2319], ["N", "2i", 0.2271, 0.7414, 0.1413], ["H", "2i", 0.0222, 0.6166, 0.7818], ["H", "2i", 0.1506, 0.2589, 0.5768], ["H", "2i", 0.2356, 0.5286, 0.5934], ["H", "2i", 0.2743, 0.5674, 0.0444], ["Cl", "2i", 0.3544, 0.8259, 0.5786]], "relaxed_in": "r²SCAN+rVV10", "starting_structure": "a measured one from the Crystallography Open Database"}, "values": {"net_doping_per_cm3": [1e+18, 1e+19, 1e+20, 1e+21], "seebeck_coefficient_microvolt_per_K": {"300 K": [-668, -470, -271, -72], "600 K": [-345, -504, -310, -103], "900 K": [329, 100, -300, -114]}, "seebeck_coefficient_with_scattering_by_density_of_states_microvolt_per_K": {"300 K": [-640, -441, -244, -53], "600 K": [-214, -485, -295, -90], "900 K": [429, 246, -275, -105]}, "seebeck_coefficient_by_axis_microvolt_per_K": {"best conducting": {"300 K": [-660, -462, -262, -61], "600 K": [-268, -500, -303, -104], "900 K": [450, 275, -305, -119]}, "second": {"300 K": [-694, -495, -297, -95], "600 K": [-486, -514, -325, -104], "900 K": [-452, -435, -294, -108]}, "third": {"300 K": [-621, -422, -225, -35], "600 K": [-136, -471, -282, -80], "900 K": [291, 146, -275, -100]}}, "conductivity_over_relaxation_time_1e18_per_ohm_m_s": {"300 K": [0.0034, 0.034, 0.33, 2.3], "600 K": [0.0028, 0.02, 0.19, 1.4], "900 K": [0.045, 0.039, 0.13, 1.0]}, "conductivity_over_relaxation_time_by_axis_1e18_per_ohm_m_s": {"best conducting": {"300 K": [0.0066, 0.066, 0.63, 4.1], "600 K": [0.0048, 0.035, 0.34, 2.5], "900 K": [0.11, 0.084, 0.23, 1.8]}, "second": {"300 K": [0.0031, 0.031, 0.3, 2.5], "600 K": [0.0032, 0.021, 0.21, 1.7], "900 K": [0.017, 0.028, 0.15, 1.1]}, "third": {"300 K": [0.00055, 0.0054, 0.049, 0.23], "600 K": [0.0004, 0.0023, 0.022, 0.14], "900 K": [0.0063, 0.005, 0.014, 0.096]}}, "undoped_seebeck_coefficient_microvolt_per_K": {"600 K": 359, "900 K": 350}, "undoped_seebeck_coefficient_with_scattering_by_density_of_states_microvolt_per_K": {"600 K": 486, "900 K": 442}, "undoped_seebeck_coefficient_by_axis_microvolt_per_K": {"best conducting": {"600 K": 571, "900 K": 462}, "second": {"600 K": -653, "900 K": -446}, "third": {"600 K": 426, "900 K": 295}}, "undoped_conductivity_over_relaxation_time_1e18_per_ohm_m_s": {"600 K": 0.0026, "900 K": 0.047}, "undoped_conductivity_over_relaxation_time_by_axis_1e18_per_ohm_m_s": {"best conducting": {"600 K": 0.0059, "900 K": 0.12}, "second": {"600 K": 0.0013, "900 K": 0.016}, "third": {"600 K": 0.0005, "900 K": 0.0065}}, "undoped_carriers_of_each_sign_per_cm3": {"600 K": 3.8e+17, "900 K": 7.8e+18}, "fermi_level_above_the_conduction_band_bottom_eV": {"300 K": [-0.15, -0.09, -0.03, 0.05], "600 K": [-0.35, -0.24, -0.12, 0.02], "900 K": [-0.41, -0.36, -0.21, -0.01]}, "conductivity_mass_in_electron_masses": {"300 K": [8.3, 8.3, 8.6, 12], "600 K": [14, 14, 15, 20], "900 K": [22, 22, 22, 28]}, "seebeck_mass_in_electron_masses": {"300 K": [3.9, 3.9, 3.8, 2.5], "600 K": [2.6, 2.6, 2.6, 1.9], "900 K": [2.0, 2.0, 1.9, 1.4]}, "highest_power_factor_over_relaxation_time_1e10_W_per_m_K2_s": {"300 K": 2.9, "600 K": 2.5, "900 K": 1.9}, "doping_at_that_power_factor_per_cm3": {"300 K": 3e+20, "600 K": 4e+20, "900 K": 4e+20}, "seebeck_coefficient_at_that_power_factor_microvolt_per_K": {"300 K": -189, "600 K": -199, "900 K": -197}, "gap_of_these_bands_eV": 0.8}, "ground_state": {"method": "r²SCAN+rVV10", "program": "dft", "energy_above_hull_meV_per_atom": 234, "magnetic_order": "none"}, "notes_on_the_results": {"notes": ["The electrons are so heavy that they may hop rather than move in bands, which the calculation assumes.", "The bands are r²SCAN's, corrected by a fit to HSE06's own levels at 38 k-points. Near the edges the fit misses a point that is left out of it by about 3 meV, on average.", "The bands have a gap of 0.80 eV. HSE06 was made self-consistent on a thin k-mesh, which can widen a narrow gap by about 0.05 eV.", "Within 0.3 eV of their bottom, the conduction bands have minima at the zone-boundary point k = (0.5, 0, −0.5) (one valley). Here k is in the reciprocal axes of the conventional cell. Valleys with a barrier of under 15 meV between them count as one. Where two bands cross, the interpolation can make the crossing look like a valley.", "The sums count the calculated bands' states within 1.2 eV of the band edges, with BoltzTraP2's limit on the Fermi function's argument (fd._FD_XMAX) set to 60. For the second set, our script finds the mean squared velocity at each energy in bins of 0.005 meV, on up to eight randomly shifted k-meshes.", "BoltzTraP2 interpolated the bands from 362 k-points that symmetry leaves distinct, and misses further points near the edges by about 1 meV. The crystal's lattice planes lie up to 10.6 Å apart, so each k-point near a band edge was put on a line of 12 across the zone, at right angles to those planes. As a check, the sums were repeated with lines of half as many, and with a Fourier series that is smoother from one line to the next, each time with other random shifts. That changes the given tables of Seebeck coefficients and conductivities by 2% or less, with a coefficient's size taken as at least 86 μV/K and at most 500.", "The undoped crystal's own electrons and holes change the coefficient by 10 μV/K or more up to 10¹⁸ per cm³ at 600 K and up to 10²⁰ at 900 K, and the second set's often at heavier doping and lower temperature too. Those values, of which some even have their sign reversed, hang on the gap, and on giving electrons and holes the same relaxation time.", "The undoped values hang on the gap, and the coefficient above all on the assumption that electrons and holes have the same relaxation time. At 300 K so few carriers cross the gap that they aren't given.", "The remaining notes are on the crystal's structure and ground state.", "Its volume ends 5% smaller than in the measured structure from which it began. The calculation leaves out thermal and zero-point expansion."]}, "run_times": {"this_property": ["r²SCAN single point, 2 runs (34 atoms): 9 s (32 k-points) and 19 s (120 k-points) on 16 vCPUs (AMD EPYC).", "r²SCAN single point with band energies, 2 runs (34 atoms, 72 k-points): 13 s (bands at 29 k-points) and 27 s (bands at 193 k-points) on 16 vCPUs (AMD EPYC).", "r²SCAN+SOC single point with band energies, 4 runs (34 atoms, 60 k-points): from 46 s (bands at 40 k-points) to 1.8 min (bands at 57 k-points) on 16 vCPUs (Intel Xeon), summing to 5.0 min.", "Gaussian-process model of a hybrid's correction to the bands, 3 runs: 1 to 2 s each on 4 vCPUs (Intel Xeon), summing to 4 s.", "HSE06+SOC single point with band energies, 2 runs (34 atoms, 12 k-points, light settings): 76 s (bands at 12 k-points) and 2.1 min (bands at 18 k-points) on 32 vCPUs.", "r²SCAN+SOC single point with band energies, 3 runs (34 atoms, 60 k-points, bands at 86 k-points): 59 s to 4.9 min each on 16 vCPUs (Intel Xeon), summing to 7.0 min.", "BoltzTraP2, band interpolation and Boltzmann transport, 3 runs (34 atoms, 6 bands): from 9 s (182 irreducible k-points) to 11 s (362 irreducible k-points) on 4 vCPUs (AMD EPYC), summing to 31 s.", "BoltzTraP2, band interpolation and search for valleys (34 atoms, 6 bands, 110 irreducible k-points): 2 s on 4 vCPUs (AMD EPYC).", "Together these used 5.3 vCPU-hours."]}}